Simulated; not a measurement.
{"formula": "NiAlTeO6", "space_group": "P4_2nm", "property": "Bader charges", "method": {"name": "r²SCAN+U (U = 2.4 eV on Ni), with Bader's analysis of the density", "program": "our DFT code", "known_error": "In our tests on over 100 crystals, our DFT code's and VASP's mean charges of an element differed by 0.01 e in the median, and by about 0.3 e at most, in perchlorates, where our DFT code's match a calculation with all the electrons."}, "notes": ["Sites are numbered by element in the order of the structure's list, and are given only where an element's atoms differ by 0.05 e or more.", "A Bader charge is not an oxidation state: in a salt it's usually smaller, and in an alloy it also counts how the atoms share the space.", "Our own script averages the atoms' charges, and gives any maximum of the density on a bond between two like atoms of a non-metal or metalloid to those atoms.", "The values leave out spin–orbit coupling.", "The remaining notes are on the crystal's structure and ground state.", "In our tests on oxides, the gap in r²SCAN with a U missed measured ones by 0.5 eV on average, and was about as often too wide as too narrow.", "r²SCAN+U can choose the wrong magnetic order, or give one to a crystal that really has none."], "caution": "The crystal's structure or ground state is in some doubt; see the notes after the results.", "values": {"mean_charges_e": {"Ni": 1.54, "Al": 2.6, "Te": 3.47, "O": -1.27}, "charges_of_unlike_sites_e": {"O1": -1.31, "O2": -1.28, "O3": -1.21}, "mean_basin_volumes_Å3": {"Ni": 7.4, "Al": 3.2, "Te": 8.4, "O": 11.7}}, "structure": {"cell": {"a": 4.54, "c": 8.668}, "sites": [["Ni", "2a", 0, 0, 0], ["Al", "2a", 0, 0, 0.3308], ["Te", "2a", 0, 0, 0.6631], ["O", "4c", 0.1888, 0.1888, 0.4963], ["O", "4c", 0.1926, 0.1926, 0.1693], ["O", "4c", 0.194, 0.194, 0.8323]], "relaxed_in": "r²SCAN+U (U = 2.4 eV on Ni)", "starting_structure": "a calculated one from the Alexandria database"}, "ground_state": {"method": "r²SCAN+U", "program": "our DFT code", "energy_above_hull_meV_per_atom": 57, "magnetic_order": "antiferromagnetic"}, "notes_on_the_results": {"notes": ["The remaining notes are on the crystal's structure and ground state.", "Against the structure on which the magnetic orders were first compared, the lowest one's relaxation strains the crystal by up to 1.7%."]}, "run_times": {"this_property": ["Our DFT code, r²SCAN+U single point with Bader charges (36 atoms, 108 k-points, spin-polarised): 76 s on 16 vCPUs (AMD EPYC)."]}}